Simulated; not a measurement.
{"formula": "Ca2LaAg6", "space_group": "P6/mmm", "property": "orbital make-up of the electronic states", "method": {"name": "r²SCAN, with Löwdin's projections of the states", "program": "our DFT code", "known_error": "In our tests on 61 crystals, our DFT code and VASP agreed within 0.05 eV on a centre and 1 point on a share nine times in ten, but another choice of orbitals often changes a share by 10 to 60% of itself, and typically moves a centre by 0.1 eV, or by 0.3 for an early metal's d and 0.7 for a metal's p."}, "notes": ["Our DFT code projects the states on free atoms' orbitals, made orthogonal by Löwdin's method, and our own script averages over energy, so counts and shares are approximate.", "A shell's centre is the mean energy of the middle 80% of its filled states, over all its element's atoms, and its marks are the means around their 10% and 90% points. Its count includes its share of the bonds, so a formally empty shell has one too.", "Energies are from the Fermi level, and states are counted down to −12 eV, or −17 for La 5d. A shell may have gaps between its marks, so its centre is a mean and needn't be a level. Weight in a distant band can pull a mark far out, and the centre too.", "Densities of states are of both spins, and are converged to about 5%, except beside narrow peaks and in dips. Those at the Fermi level are averaged over about 0.1 eV, so beside a steep edge they take in its tail.", "The empty d shell of Ca is projected on for the shares, and not for the counts.", "The d shells of Ca and La are wide enough to take in part of the neighbours' states, so their weight in the filled states and at the Fermi level can be too high.", "The f shell of La is empty in the free atom, so its count is mixed in from other states, and its weight in the filled states and at the Fermi level depends much on the projection."], "caution": "Some of these results are doubtful; see the notes after them.", "values": {"filled_shells": {"La 5d": {"electrons_per_atom": 2.3, "centre_eV": -2.17, "lower_mark_eV": -5.5, "upper_mark_eV": -0.2}, "La 4f": {"electrons_per_atom": 0.2, "centre_eV": -2.0, "lower_mark_eV": -5.5, "upper_mark_eV": -0.1}, "Ag 4d": {"electrons_per_atom": 9.9, "centre_eV": -5.02, "lower_mark_eV": -5.9, "upper_mark_eV": -4.1}}, "states_at_the_fermi_level_per_eV_per_atom": 0.51, "mean_states_per_eV_per_atom_in_ranges_from_the_fermi_level": {"−1.5 to 0 eV": 0.33, "−0.3 to 0 eV": 0.42, "0 to 0.3 eV": 0.6, "0 to 1.5 eV": 0.71}, "shares_at_the_fermi_level_percent": {"La 5d": 29, "Ca 3d": 16, "Ag 4d": 4, "La 4f": 3, "the rest": 47}, "states_at_the_fermi_level_per_eV_per_atom_of_its_element": {"Ca 3d": 0.37, "La 5d": 1.32, "La 4f": 0.14, "Ag 4d": 0.032}}, "structure": {"cell": {"a": 8.226, "c": 3.669}, "sites": [["Ca", "2c", "1/3", "2/3", 0], ["La", "1a", 0, 0, 0], ["Ag", "6k", 0.3351, 0, 0.5]], "relaxed_in": "r²SCAN", "starting_structure": "a calculated one from the Alexandria database"}, "ground_state": {"method": "r²SCAN", "program": "our DFT code", "energy_above_hull_meV_per_atom": 29, "magnetic_order": "none"}, "notes_on_the_results": {"notes": ["Within 1.5 eV of the Fermi level the density of states, per eV and atom and averaged over about 0.1 eV, is highest (1.04) at +1.00 eV. Within 1.5 eV of the Fermi level it is lowest (0.27) at −1.00 eV.", "The rest of the states lies in shells that aren't named, such as most elements' outer s, or in no orbital, as between the atoms. At the Fermi level it is so large that the named shells are a poor description. Most metals' empty p shells aren't projected on, so their neighbours' counts and shares take in part of that weight."]}, "run_times": {"this_property": ["Our DFT code, r²SCAN single point with density of states, 2 runs (9 atoms, 250 k-points, 1,458-point k-mesh for the density of states): 14 to 15 s each on 16 vCPUs (AMD EPYC).", "Of these, the runs added for the analysis of the shells (methods run: r²SCAN) used 3.7 vCPU-minutes.", "Of these, the runs added for the analysis of the Fermi level (methods run: r²SCAN) used 4.0 vCPU-minutes.", "A calculation may also rest on runs that weren't added for it."]}}